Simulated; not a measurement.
{"formula": "Th2Au3Ga", "space_group": "Pmm2", "property": "Bader charges", "method": {"name": "r²SCAN, with Bader's analysis of the density", "program": "our DFT code", "known_error": "In our tests on over 100 crystals, our DFT code's and VASP's mean charges of an element differed by 0.01 e in the median, and by about 0.3 e at most, in perchlorates, where our DFT code's match a calculation with all the electrons."}, "notes": ["Sites are numbered by element in the order of the structure's list, and are given only where an element's atoms differ by 0.05 e or more.", "A Bader charge is not an oxidation state: in a salt it's usually smaller, and in an alloy it also counts how the atoms share the space.", "Our own script averages the atoms' charges, and gives any maximum of the density on a bond between two like atoms of a non-metal or metalloid to those atoms.", "Electrons between the atoms, as in an electride, count as an atom's unless the density has a maximum there.", "The values leave out spin–orbit coupling."], "caution": "The crystal's structure or ground state is in some doubt; see the notes after the results.", "structure": {"cell": {"a": 3.587, "b": 4.666, "c": 8.124}, "sites": [["Th", "1a", 0, 0, 0], ["Th", "1b", 0, 0.5, 0.4877], ["Au", "1c", 0.5, 0, 0.3322], ["Au", "1c", 0.5, 0, 0.674], ["Au", "1d", 0.5, 0.5, 0.1466], ["Ga", "1d", 0.5, 0.5, 0.8224]], "relaxed_in": "r²SCAN", "starting_structure": "a calculated one from the Alexandria database"}, "values": {"mean_charges_e": {"Th": 1.82, "Au": -1.13, "Ga": -0.25}, "charges_of_unlike_sites_e": {"Au1": -1.03, "Au2": -1.2, "Au3": -1.16}, "mean_basin_volumes_Å3": {"Th": 22.2, "Au": 24.2, "Ga": 18.8}}, "ground_state": {"method": "r²SCAN", "program": "our DFT code", "energy_above_hull_meV_per_atom": 9, "magnetic_order": "ferromagnetic"}, "notes_on_the_results": {"notes": ["The remaining notes are on the crystal's structure and ground state.", "DFT often gives a metal weak moments that the real one lacks, so this one's may not be real."]}, "run_times": {"this_property": ["Our DFT code, r²SCAN single point with Bader charges (6 atoms, 660 k-points, spin-polarised): 4.5 min on 4 vCPUs (Intel Xeon)."]}}